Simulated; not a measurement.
{"formula": "LiCl", "space_group": "Fm-3m", "property": "the optical frequencies, with the atoms that move in each", "method": {"name": "lattice dynamics at Γ, starting from the crystal as relaxed in MS2", "program": "VASP 6.6.1", "run_in": "MS2", "as_run": ["VASP calculated the vibrations at Γ from displacements in MS2, for the relaxed crystal."], "in_general": "The harmonic frequencies at the zone centre of the primitive cell are calculated in the ground state's own method and magnetic order, for a metal or an insulator. They leave out the longitudinal shift, anharmonicity and the rest of the zone, so they can't show that a crystal is stable. Against 15 or more crystals' measurements, r²SCAN's and HSE06's highest frequency was typically 2 or 3% off, more if soft. Our DFT code gives the force constants, or VASP the forces on displaced atoms, from which our own scripts take them. The scripts impose the crystal's symmetry and the acoustic sum rule, and find the modes."}, "notes": ["VASP calculated the vibrations at Γ from displacements in MS2, for the relaxed crystal."], "structure": {"cell": {"a": 5.086}, "sites": [["Li", "4a", 0, 0, 0], ["Cl", "4b", 0.5, 0.5, 0.5]], "relaxed_in": "MS2", "starting_structure": "a measured one from the Crystallography Open Database"}, "values": {"lowest_optical_vibration_at_Γ_in_cm⁻¹": 201, "highest_vibration_at_Γ_without_the_longitudinal_shift_in_cm⁻¹": 201}, "notes_on_the_results": {"notes": ["Optical vibrations at Γ in cm⁻¹: 201 (×3). Its kinetic energy is 84% Li and 16% Cl. In a polar crystal these are the transverse frequencies.", "Each element's frequency in cm⁻¹, if one of its atoms moved in every primitive cell, all in step, with the other atoms held, as a root mean square over sites and directions: Li 184 and Cl 81. That leaves out the forces between an atom and its own copies, the nearest 3.6 Å away, so an atom that moved alone could be far faster. The root mean square of all the frequencies at Γ, with the three acoustic ones as zero, is 142 cm⁻¹."]}, "run_times": {"this_calculation": ["VASP, MS2 forces in one displaced cell for Γ phonons, 4 runs (2 atoms, 7×7×7 k-mesh): 17 s each on 16 vCPUs (AMD EPYC), summing to 68 s."]}}